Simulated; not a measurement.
{"formula": "Np3O7F", "space_group": "Cmmm", "property": "orbital make-up of the electronic states", "method": {"name": "r²SCAN+U (U = 1 eV on Np), with Löwdin's projections of the states", "program": "dft", "known_error": "We haven't tested it with a U on an f shell, and without a U another choice of orbitals often changes a share by 10 to 60% of itself, and typically moves a centre by 0.1 eV, or by 0.3 for an early metal's d and 0.7 for a metal's p."}, "notes": ["The DFT code projects the states on free atoms' orbitals, made orthogonal by Löwdin's method, and our own script averages over energy, so counts and shares are approximate.", "A shell's centre is the mean energy of the middle 80% of its filled states, over all its element's atoms, and its marks are the means around their 10% and 90% points. Its count includes its share of the bonds, so a formally empty shell has one too.", "What a shell has below the lowest energy that is counted, as in the 2s bands of N, O and F, is left out, so its count can be short.", "Energies are from the valence-band top, and states are counted down to −12 eV. A shell may have gaps between its marks, so its centre is a mean and needn't be a level. Weight in a distant band can pull a mark far out, and the centre too.", "The U lowers the filled states of the shell that it acts on and raises the empty ones, so these figures depend on its size.", "In reality the 5f states of Np are much changed by spin–orbit coupling and by correlation, which are left out, so their figures are only a rough guide.", "The shares of the highest filled and the lowest empty state are means over any states that are degenerate with them. Those within 0.3 eV can differ, since a flatter band nearby can outweigh that state.", "The rest of the states lies in shells that aren't named, such as most elements' outer s, or in no orbital, as between the atoms. Most metals' empty p shells aren't projected on, so their neighbours' counts and shares take in part of that weight.", "The d shell of Np is wide enough to take in part of the neighbours' states, so its weight in the filled states can be too high.", "The remaining notes are on the crystal's structure and ground state.", "The ground state's moments on neptunium are the spins alone, without the orbital moments that spin–orbit coupling brings. The real moments on neptunium, and their order, may be quite different, or they may vanish.", "With spin–orbit coupling a gap in r²SCAN+U is usually too narrow, so it needn't be nearer the real one than the gap without.", "r²SCAN+U can choose the wrong magnetic order, or give one to a crystal that really has none."], "caution": "The crystal's structure or ground state is in some doubt; see the notes after the results.", "structure": {"cell": {"a": 6.906, "b": 11.877, "c": 4.107}, "sites": [["Np", "2a", 0, 0, 0], ["Np", "4i", 0, 0.3048, 0], ["O", "2d", 0, 0, 0.5], ["O", "4j", 0, 0.3058, 0.5], ["O", "8p", 0.1902, 0.1465, 0], ["F", "2b", 0.5, 0, 0]], "relaxed_in": "r²SCAN+U (U = 1 eV on Np)", "starting_structure": "a calculated one from the Alexandria database"}, "values": {"filled_shells": {"Np 6d": {"electrons_per_atom": 1.4, "centre_eV": -4.21, "lower_mark_eV": -5.4, "upper_mark_eV": -2.7}, "Np 5f": {"electrons_per_atom": 3.5, "centre_eV": -1.98, "lower_mark_eV": -3.9, "upper_mark_eV": -0.6}, "O 2p": {"electrons_per_atom": 4.5, "centre_eV": -3.19, "lower_mark_eV": -4.9, "upper_mark_eV": -1.7}, "F 2p": {"electrons_per_atom": 5.5, "centre_eV": -4.43, "lower_mark_eV": -5.5, "upper_mark_eV": -2.8}}, "shares_within_0.3_eV_of_the_valence_band_top_percent": {"Np 5f": 75, "O 2p": 21, "Np 6d": 1, "the rest": 2}, "shares_within_0.3_eV_of_the_conduction_band_bottom_percent": {"Np 5f": 88, "O 2p": 8, "Np 6d": 2, "the rest": 3}, "shares_of_the_highest_filled_state_percent": {"Np 5f": 66, "O 2p": 29, "Np 6d": 2, "F 2p": 1, "the rest": 2}, "shares_of_the_lowest_empty_state_percent": {"Np 5f": 94, "O 2p": 4, "the rest": 2}}, "ground_state": {"method": "r²SCAN+U", "program": "dft", "energy_above_hull_meV_per_atom": 58, "magnetic_order": "antiferromagnetic"}, "notes_on_the_results": {"notes": ["The remaining notes are on the crystal's structure and ground state.", "An order of the f orbitals shifts atoms by up to 0.01 Å, which is averaged out in the structure that is given.", "The electrons with a U may settle in several states, and this is the lowest that a search found in this cell."]}, "run_times": {"this_property": ["r²SCAN+U single point with density of states (22 atoms, 75 k-points, 700-point k-mesh for the density of states, spin-polarised): 2.8 min on 16 vCPUs (Intel Xeon)."]}}